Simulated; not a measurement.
{"formula": "BaZnAlF7", "space_group": "P2_1/c", "property": "band gap", "method": {"name": "HSE06, without phonons or spin–orbit coupling, but for the values that name the coupling", "program": "dft"}, "values": {"band_gap_eV": 8.23, "gap_type": "direct", "valence_top_at": "Γ", "conduction_bottom_at": "Γ", "least_direct_gap_eV": 8.23, "band_gap_with_spin_orbit_eV": 8.23}, "structure": {"cell": {"a": 5.306, "b": 10.672, "c": 8.968, "beta": 94.69}, "sites": [["Ba", "4e", 0.2229, 0.1681, 0.0417], ["Zn", "4e", 0.1867, 0.563, 0.1136], ["Al", "4e", 0.3091, 0.6216, 0.7367], ["F", "4e", 0.0223, 0.5263, 0.7287], ["F", "4e", 0.1175, 0.7358, 0.2086], ["F", "4e", 0.1557, 0.0952, 0.4976], ["F", "4e", 0.2894, 0.594, 0.5355], ["F", "4e", 0.3269, 0.6494, 0.9343], ["F", "4e", 0.4117, 0.2106, 0.7802], ["F", "4e", 0.4966, 0.0223, 0.2611]], "relaxed_in": "r²SCAN", "starting_structure": "a guess, made by putting other elements into another crystal's structure, and relaxing or resizing it with learned potentials"}, "ground_state": {"method": "r²SCAN", "program": "dft", "energy_above_hull_meV_per_atom": 0, "band_gap_eV": 6.51, "magnetic_order": "none"}, "notes_on_the_results": {"notes": ["Spin–orbit coupling doesn't change the gap in r²SCAN on this structure, and so is taken not to change HSE06's."], "on_the_method": {"known_error": "In our tests on 19 halides to which it gave over 6 eV, HSE06 was 2 eV narrower than the measured gap on average."}}, "run_times": {"this_property": ["HSE06 single point with band energies (40 atoms, 12 k-points, bands at 8 k-points): 46 s on 16 vCPUs (AMD EPYC).", "r²SCAN+SOC single point with band energies (40 atoms, 24 k-points, with a search for the band edges over many further k-points): 43 s on 16 vCPUs (AMD EPYC).", "Together these used 24 vCPU-minutes.", "Of these, the runs added for a study of the band edges with spin–orbit coupling (methods run: r²SCAN+SOC) used 11 vCPU-minutes.", "A calculation may also rest on runs that weren't added for it."]}}